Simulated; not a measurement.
{"formula": "AlP", "space_group": "P6_3mc", "property": "orbital make-up of the electronic states", "method": {"name": "r²SCAN, with Löwdin's projections of the states", "program": "our DFT code", "known_error": "In our tests on 61 crystals, our DFT code and VASP agreed within 0.05 eV on a centre and 1 point on a share nine times in ten, but another choice of orbitals often changes a share by 10 to 60% of itself, and typically moves a centre by 0.1 eV, or by 0.3 for an early metal's d and 0.7 for a metal's p."}, "notes": ["Our DFT code projects the states on free atoms' orbitals, made orthogonal by Löwdin's method, and our own script averages over energy, so counts and shares are approximate.", "A shell's centre is the mean energy of the middle 80% of its filled states, over all its element's atoms, and its marks are the means around their 10% and 90% points. Its count includes its share of the bonds, so a formally empty shell has one too.", "Energies are from the valence-band top, and states are counted down to −17 eV. A shell may have gaps between its marks, so its centre is a mean and needn't be a level. Weight in a distant band can pull a mark far out, and the centre too.", "The shares of the highest filled and the lowest empty state are means over any states that are degenerate with them. Those within 0.3 eV can differ, since a flatter band nearby can outweigh that state.", "The remaining notes are on the crystal's structure and ground state.", "The gap in r²SCAN is typically 20 to 30% too narrow, by our tests."], "caution": "Some of these results are doubtful; see the notes after them.", "values": {"filled_shells": {"Al 3p": {"electrons_per_atom": 1.7, "centre_eV": null, "lower_mark_eV": null, "upper_mark_eV": -1.2}, "P 3p": {"electrons_per_atom": 4.0, "centre_eV": -2.53, "lower_mark_eV": -5.1, "upper_mark_eV": -0.9}}, "shares_within_0.3_eV_of_the_valence_band_top_percent": {"P 3p": 89, "Al 3p": 9, "the rest": 2}, "shares_within_0.3_eV_of_the_conduction_band_bottom_percent": {"Al 3p": 38, "P 3p": 8, "the rest": 54}, "shares_of_the_highest_filled_state_percent": {"P 3p": 93, "Al 3p": 5, "the rest": 2}, "shares_of_the_lowest_empty_state_percent": {"Al 3p": 34, "P 3p": 9, "the rest": 58}}, "structure": {"cell": {"a": 3.868, "c": 6.35}, "sites": [["Al", "2b", "1/3", "2/3", 0], ["P", "2b", "1/3", "2/3", 0.3748]], "relaxed_in": "r²SCAN", "starting_structure": "a calculated one from the Alexandria database"}, "ground_state": {"method": "r²SCAN", "program": "our DFT code", "energy_above_hull_meV_per_atom": 5, "magnetic_order": "none"}, "notes_on_the_results": {"notes": ["Part of Al 3p lies far down, among the s bands, which pull its lower mark down to −10.5 eV, and can pull its centre too, which comes out at −4.50 eV, so neither is given as a value.", "The rest of the states lies in shells that aren't named, such as most elements' outer s, or in no orbital, as between the atoms. At the conduction-band bottom it is so large that the named shells are a poor description.", "The remaining notes are on the crystal's structure and ground state.", "The crystal lies 5 meV per atom above another structure of this formula, a measured one (COD 9008831) in space group F-43m."]}, "run_times": {"this_property": ["Our DFT code, r²SCAN single point with density of states (4 atoms, 256 k-points, 2,601-point k-mesh for the density of states): 13 s on 4 vCPUs (Intel Xeon)."]}}